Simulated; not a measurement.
{"formula": "GaO", "space_group": "P4_12_12", "property": "vacancy", "of": {"defect": "Ga vacancy", "charge": 0}, "method": {"name": "r²SCAN supercell, relaxed in a fixed cell", "program": "dft", "known_error": "In 25 pure metals the vacancy's energy was 0.3 eV from the measured one on average and up to 1.1 eV off, and five vacancies other than O's in compounds with a gap were 0.2 to 1.1 eV too low; no alloy or metallic compound was checked, and of magnetic compounds only two oxides, whose O vacancies were 0.3 and 0.9 eV too high."}, "notes": ["It is in a supercell of 64 atoms that repeats every 10.7 Å.", "Only the neutral defect was calculated, though in a crystal with a gap a charged one may cost less.", "The remaining notes are on the crystal's structure and ground state.", "The crystal lies 61 meV per atom above another structure of this formula, one from our own calculations in space group Pbca.", "The gap in r²SCAN is typically 20 to 30% too narrow, by our tests."], "caution": "Some of these results are doubtful; see the notes after them.", "values": {"formation_energy_with_its_atom_put_in_its_element_eV": 5.48, "the_same_with_no_atom_moved_eV": 7.65, "element_as": "α-Ga (space group Cmce)", "change_of_net_moment_muB": 1.0}, "structure": {"cell": {"a": 5.351, "c": 8.961}, "sites": [["Ga", "8b", 0.0532, 0.1641, 0.1523], ["O", "8b", 0.0587, 0.7375, 0.4604]], "relaxed_in": "r²SCAN", "starting_structure": "a calculated one from the Alexandria database"}, "ground_state": {"method": "r²SCAN", "program": "dft", "energy_above_hull_meV_per_atom": 61, "magnetic_order": "none"}, "notes_on_the_results": {"notes": ["Relaxing moves the nearest atoms: 3 O by between 0.44 Å inwards and 0.39 Å outwards. That counts only the distance from the site, and the whole move is up to 1.64 Å. The distances that shorten by 0.4 Å or more, to under 3.6 Å, are 1 Ga–O from 3.62 to 1.81 Å, 1 Ga–Ga from 4.23 to 3.28 Å, 2 O–O from 4.48 to 3.04 Å, 1 O–O from 5.19 to 3.46 Å and 1 O–O from 4.08 to 3.54 Å. One further Ga atom moves by 0.7 Å.", "The crystal's gap in r²SCAN is 4.09 eV, and the vacancy leaves 1.0 empty states in it, about 1.3 eV above the valence band, and 4.0 empty states in it, about 3.7 eV above the valence band. Its filled levels lie up to about 0.3 eV above the valence band.", "Many real oxides, nitrides and halides trap a hole on one or two anions beside a cation's vacancy, and a functional without exact exchange tends to spread it. So such a vacancy's empty levels may lie much deeper in the gap, and nothing here shows that it is a shallow acceptor.", "A learned potential (PET-OMat) gave DFT its first guess. It also pushed the atoms around this vacancy to look for other minima, and the lowest that it reached in that way led DFT to the form that counts. Such a search can miss a still lower one. Six further starting structures for DFT had a new bond between two of the vacancy's anions, or one anion moved into the empty site. Those gave no clearly lower form. Also relaxed: the same site from the undistorted crystal, 0.51 eV higher (its largest move is O's 1.09 Å, its shortest new contact is Ga–O at 2.61 Å and its highest filled level lies about 0.7 eV above the valence band); the same site from a starting structure with bonded anions, 0.53 eV higher (its largest move is O's 0.79 Å and its highest filled level lies about 0.4 eV above the valence band); the same site from its first guess, 0.89 eV higher (its largest move is O's 1.42 Å and its shortest new contact is Ga–O at 1.84 Å); the same site from a starting structure with an anion in the empty site, 1.36 eV higher.", "The crystal lies above a mixture that has elemental Ga, so Ga's chemical potential in it may be above the element's, which would raise the energy by as much."]}, "run_times": {"this_property": ["The learned potential PET-OMat, relaxations of a supercell with a vacancy (63 atoms, 1 defect position): 86 s on 16 vCPUs (AMD EPYC).", "r²SCAN relaxation in a fixed cell, 19 runs (2×2×2 k-mesh): from 24 s (64 atoms, 7 steps) to 5.2 min (63 atoms, spin-polarised, 9 steps) on 16 vCPUs, summing to 23 min.", "r²SCAN single point, 19 runs (63 atoms, spin-polarised): from 18 s to 2.1 min (both of those: 2×2×2 k-mesh) on 16 vCPUs, summing to 15 min.", "r²SCAN single point, 2 runs (16 atoms): 8 s (32 k-points) and 11 s (64 k-points) on 4 vCPUs (Intel Xeon).", "Together these used 10 vCPU-hours.", "Its runs, timed or not, include those on the perfect crystal, but not any shared ones behind its element's energy."]}}